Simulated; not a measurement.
{"formula": "Zr2MnRu5B2", "space_group": "P4/mbm", "property": "electric field gradients and quadrupole couplings", "method": {"name": "r²SCAN", "program": "dft", "known_error": "In our tests on 74 crystals, none a known magnet or with a U, 83 quadrupole couplings lay typically 10% from the measured ones, but small ones can be far off, and in four salts with nearly degenerate d orbitals Fe's Mössbauer splittings were mostly 1.6 to 3 times too large."}, "notes": ["The gradients are for atoms at rest. Vzz is the tensor's principal value of largest size. A coupling is the size of eQVzz/h, for the isotope's tabulated quadrupole moment Q (Stone, IAEA, INDC(NDS)-0833, 2021). A site's number counts its element's sites in the structure's order.", "The gradients are those of the magnetic state, whose order, uneven filling of the orbitals or slight distortion can give a site a gradient or an asymmetry that the structure's symmetry forbids. Where it makes a site's atoms differ, the largest is given. An NQR line leaves out the hyperfine field of that order, which would split it.", "The remaining notes are on the crystal's structure and ground state.", "A non-collinear magnetic order, of which none was calculated, may be lower.", "r²SCAN can give a metal moments that are too large, or that the real one lacks, and can choose the wrong order."], "caution": "Some of these results are doubtful; see the notes after them.", "values": {"sites": {"Zr": {"Vzz_1e21_V_per_m2": 6.0, "asymmetry": 0.66, "isotope": "91Zr", "quadrupole_coupling_size_MHz": 25.5, "highest_NQR_line_MHz": 7.14}, "Mn": {"Vzz_1e21_V_per_m2": -0.37, "asymmetry": 0.0, "isotope": "55Mn", "quadrupole_coupling_size_MHz": 2.94, "highest_NQR_line_MHz": 0.882}, "Ru1": {"Vzz_1e21_V_per_m2": -8.11, "asymmetry": 0.19, "isotope": "101Ru", "quadrupole_coupling_size_MHz": 90.2, "highest_NQR_line_MHz": 26.9}, "Ru2": {"Vzz_1e21_V_per_m2": -2.1, "asymmetry": 0.62, "isotope": "101Ru", "quadrupole_coupling_size_MHz": 23.4, "highest_NQR_line_MHz": 6.58}, "B": {"Vzz_1e21_V_per_m2": 0.13, "asymmetry": 0.19, "Vzz_axis": "at right angles to c", "isotope": "11B", "quadrupole_coupling_size_MHz": 0.123, "highest_NQR_line_MHz": 0.062}}}, "structure": {"cell": {"a": 9.307, "c": 3.07}, "sites": [["Zr", "4g", 0.176, 0.676, 0], ["Mn", "2a", 0, 0, 0], ["Ru", "2c", 0, 0.5, 0.5], ["Ru", "8j", 0.0711, 0.2149, 0.5], ["B", "4g", 0.3763, 0.8763, 0]], "relaxed_in": "r²SCAN", "starting_structure": "a guess, made by putting other elements into another crystal's structure, and relaxing or resizing it with learned potentials"}, "ground_state": {"method": "r²SCAN", "program": "dft", "energy_above_hull_meV_per_atom": 0, "magnetic_order": "ferromagnetic", "kind_of_order_is_decided_in_this_method": false}, "notes_on_the_results": {"notes": ["By Löwdin's projections, B's p orbital along the axis of Vzz holds 0.88 electrons, and the two across it 0.88 each on average. These counts move charge from anions to cations, so they compare only between sites with like neighbours, and to about 0.03 electron. In our tests an imbalance of under 0.2 electron followed the gradient poorly.", "At Zr, Mn, Ru1 and Ru2, a coarser mesh of k-points may change the gradient by up to a quarter, or by 0.04 × 10²¹ V/m² where it is small.", "The remaining notes are on the crystal's structure and ground state.", "The magnetic order is undecided, since the lowest states are too close to rank with confidence."]}, "run_times": {"this_property": ["r²SCAN single point with electric field gradients, 2 runs (20 atoms, spin-polarised): 52 s (324 k-points) and 71 s (700 k-points) on 16 vCPUs (AMD EPYC).", "r²SCAN single point (20 atoms, 400 k-points, spin-polarised): 47 s on 16 vCPUs (AMD EPYC).", "Together these used 45 vCPU-minutes."]}}